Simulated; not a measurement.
{"material": "amorphous Si₈₈P₇Al₅ oxide", "family": "silicate glasses and oxynitrides", "design": {"base": "Si", "second": "Al", "second_percent": 5, "third": "P", "third_percent": 7, "fourth": null, "fourth_percent": 0, "nitrogen": 0}, "nominal_atomic_percent": {"Al": 1.66, "O": 66.78, "P": 2.33, "Si": 29.24}, "method": "One cell of this glass, which learned potentials quenched from the melt and DFT then relaxed. One cell's values scatter about the glass's. Springs kept the hot anions from pairing. So fast a quench leaves more disorder than a real glass has, and the composition may really crystallise or unmix. VASP then calculated the cells in r²SCAN+rVV10 at one k-point, without spin. A cell counts as relaxed if no force is over 0.15 eV/Å. A learned potential proposes how the ions follow a strain or a field, and directions in which it slides are pinned. That can leave one cell's modulus a fifth too high. The moduli are Voigt's averages, an upper bound. Neighbours are counted within 1.32 times the cation's usual distance to its three nearest anions, and their means are over the cations. The mean bond length averages each kind of bond's median. The formation energy is from the elements' crystals and molecules, whose runs had their own cutoff and k-meshes, with no correction. The electrons' responses are plain r²SCAN's. The spectrum is of independent electrons on a finer mesh, with the empty bands raised by HSE06's shift. Tauc's line is fitted where α is 30,000 to 200,000 per cm, and no gap is given where it ends well below the cells' lowest transitions. The index is at 633 nm, from ε∞ in a finite field, with that spectrum's dispersion.", "check_against_measurements": {"summary": "Against measurements on dense films and bulk glasses of oxides and oxynitrides, this method's mean error, and its root-mean-square error in a change, were: density 1% low and 5% (45 cases); Young's modulus 18% low and 21% (29 cases); index 1% high and 3% (34 cases); dielectric constant κ 3% low and 37% (76 cases); Tauc gap 13% low and 23% (31 cases, and 1 with no value). Over amorphous materials of all sorts, they were 1% high and 2% for 50 bond lengths, and 1% high and 13% for 53 coordination numbers. No formation energy or thermal conductivity was compared.", "properties": {"density": {"bar": "met", "least_change_taken_as_resolved": "12%"}, "Young's modulus": {"bar": "missed, with an error in a change of 21% (23% among films), against a bar of 11% and 64% for predicting no change", "least_change_taken_as_resolved": "26%"}, "refractive index": {"bar": "missed, with an error in a change of 4.1% among films, against a bar of 3.5% and 19% for predicting no change", "least_change_taken_as_resolved": "7%"}, "dielectric constant κ": {"bar": "missed, with an error in a change of 37% (45% among films), against a bar of 15% and 90% for predicting no change", "least_change_taken_as_resolved": "57%"}, "Tauc gap": {"bar": "missed, with an error in a change of 23%, against a bar of 9% and 39% for predicting no change", "least_change_taken_as_resolved": "26%"}, "mean bond length": {"bar": "missed, with an error in a change of 2.7% among films, against a bar of 2% and 22% for predicting no change", "least_change_taken_as_resolved": "4%"}, "mean coordination number": {"bar": "missed, with an error in a change of 13% (15% among films), against a bar of 10% and 69% for predicting no change", "least_change_taken_as_resolved": "17%"}}}, "atoms_in_the_cell": {"Al": 1, "O": 67, "P": 3, "Si": 29}, "density_g_per_cm3": 2.353, "youngs_modulus_gpa": 73.25, "mean_coordination": 4.0, "mean_bond_length_angstrom": 1.617, "formation_energy_ev_per_atom": -2.908, "bulk_modulus_gpa": 36.992, "shear_modulus_gpa": 31.304, "failures": [], "structure_from_the_learned_potential": {"cubic_cell_side_angstrom": 11.229, "positions_angstrom": {"Al": [[9.659, 5.637, 5.851]], "O": [[2.454, 2.427, 1.137], [1.219, 0.889, 2.849], [9.155, 3.899, 2.548], [5.293, 5.85, 0.427], [9.885, 9.791, 5.165], [1.61, 0.584, 5.445], [11.207, 7.498, 4.225], [1.228, 7.899, 1.996], [7.658, 9.723, 1.691], [7.58, 8.534, 6.682], [8.469, 2.162, 7.68], [6.018, 9.992, 8.242], [3.614, 6.992, 10.043], [8.401, 10.865, 7.226], [10.541, 1.066, 4.62], [9.694, 8.953, 0.271], [10.609, 8.185, 9.08], [0.468, 8.697, 6.591], [4.173, 6.951, 7.493], [4.374, 6.351, 2.721], [3.35, 10.885, 3.341], [10.397, 3.559, 8.498], [8.598, 4.506, 6.587], [7.303, 0.911, 10.788], [7.804, 4.779, 0.468], [5.424, 2.326, 8.363], [5.242, 0.575, 1.429], [4.586, 9.216, 6.225], [7.22, 2.39, 1.686], [9.506, 0.277, 0.693], [0.815, 3.152, 10.521], [4.018, 2.516, 6.105], [9.591, 0.475, 9.35], [6.787, 7.244, 2.075], [8.104, 0.699, 4.39], [10.811, 0.763, 7.045], [4.752, 4.646, 9.441], [5.198, 9.302, 2.364], [4.022, 0.278, 7.472], [3.06, 2.577, 3.609], [1.648, 7.194, 8.317], [0.555, 3.412, 2.718], [8.061, 4.507, 9.14], [0.599, 2.843, 5.959], [9.824, 10.369, 2.812], [1.152, 9.718, 4.175], [10.558, 6.426, 7.104], [8.223, 9.201, 9.25], [5.785, 11.176, 3.926], [7.207, 8.769, 4.164], [10.936, 5.875, 2.333], [3.434, 7.222, 4.989], [6.51, 4.736, 2.597], [9.469, 2.601, 10.805], [3.458, 9.191, 8.606], [10.201, 5.044, 10.641], [10.486, 4.811, 4.617], [1.846, 5.91, 3.51], [8.497, 6.93, 10.289], [5.997, 7.054, 5.52], [3.205, 2.556, 9.805], [5.75, 2.515, 4.189], [4.04, 4.681, 4.641], [6.232, 1.058, 6.249], [8.48, 6.827, 5.102], [2.859, 4.755, 0.014], [5.442, 2.666, 11.03]], "P": [[0.31, 1.431, 5.799], [7.366, 7.781, 5.356], [0.726, 6.901, 2.927]], "Si": [[9.501, 11.087, 4.231], [2.329, 3.235, 10.987], [8.928, 1.092, 10.687], [4.823, 10.849, 2.697], [8.609, 5.338, 10.43], [4.237, 3.075, 4.601], [10.586, 3.571, 10.101], [4.502, 9.993, 7.665], [6.545, 1.134, 4.667], [4.53, 7.608, 6.074], [9.319, 8.302, 10.045], [9.343, 0.816, 7.797], [4.745, 3.039, 9.621], [3.41, 5.996, 3.942], [1.788, 2.386, 2.6], [8.858, 3.732, 7.927], [6.707, 8.761, 2.55], [10.582, 4.436, 3.104], [1.87, 11.121, 3.937], [0.168, 7.589, 7.772], [4.913, 1.562, 7.046], [4.112, 5.58, 10.612], [7.717, 3.934, 1.837], [7.553, 9.677, 7.885], [3.168, 7.584, 8.627], [5.743, 6.01, 1.95], [6.274, 1.581, 0.643], [9.211, 10.079, 1.342], [0.055, 8.93, 5.052]]}}, "structure_relaxed_by_dft": {"cubic_cell_side_angstrom": 11.229, "positions_angstrom": {"Al": [[9.647, 5.643, 5.853]], "O": [[2.444, 2.424, 1.136], [1.205, 0.877, 2.846], [9.149, 3.883, 2.563], [5.311, 5.868, 0.432], [9.881, 9.782, 5.165], [1.606, 0.571, 5.441], [11.202, 7.486, 4.226], [1.169, 7.904, 1.979], [7.668, 9.727, 1.701], [7.577, 8.541, 6.679], [8.473, 2.166, 7.667], [6.018, 9.999, 8.236], [3.618, 6.994, 10.044], [8.407, 10.869, 7.217], [10.538, 1.062, 4.632], [9.693, 8.95, 0.268], [10.607, 8.167, 9.084], [0.461, 8.69, 6.596], [4.184, 6.964, 7.491], [4.383, 6.373, 2.724], [3.345, 10.877, 3.331], [10.388, 3.575, 8.493], [8.573, 4.526, 6.595], [7.314, 0.913, 10.784], [7.804, 4.772, 0.483], [5.441, 2.335, 8.364], [5.252, 0.56, 1.425], [4.578, 9.23, 6.216], [7.221, 2.378, 1.696], [9.511, 0.274, 0.696], [0.828, 3.188, 10.507], [4.025, 2.531, 6.107], [9.597, 0.478, 9.345], [6.813, 7.236, 2.103], [8.099, 0.688, 4.379], [10.82, 0.774, 7.044], [4.771, 4.653, 9.448], [5.204, 9.285, 2.369], [4.023, 0.292, 7.477], [3.048, 2.55, 3.614], [1.652, 7.187, 8.315], [0.551, 3.409, 2.725], [8.048, 4.496, 9.152], [0.62, 2.838, 5.939], [9.841, 10.363, 2.815], [1.155, 9.701, 4.179], [10.555, 6.419, 7.102], [8.226, 9.202, 9.242], [5.778, 11.164, 3.925], [7.225, 8.782, 4.171], [10.913, 5.869, 2.346], [3.423, 7.221, 4.989], [6.497, 4.726, 2.605], [9.49, 2.599, 10.807], [3.457, 9.195, 8.601], [10.19, 5.053, 10.638], [10.479, 4.8, 4.636], [1.841, 5.926, 3.479], [8.478, 6.93, 10.288], [5.994, 7.081, 5.504], [3.22, 2.561, 9.809], [5.738, 2.504, 4.175], [4.019, 4.676, 4.612], [6.23, 1.054, 6.243], [8.478, 6.835, 5.113], [2.887, 4.752, 0.029], [5.455, 2.67, 11.036]], "P": [[0.318, 1.43, 5.796], [7.369, 7.792, 5.359], [0.704, 6.9, 2.919]], "Si": [[9.501, 11.083, 4.232], [2.339, 3.239, 10.989], [8.94, 1.093, 10.687], [4.82, 10.834, 2.691], [8.595, 5.338, 10.439], [4.228, 3.07, 4.593], [10.591, 3.584, 10.096], [4.498, 10.004, 7.661], [6.541, 1.128, 4.659], [4.525, 7.622, 6.066], [9.313, 8.297, 10.044], [9.35, 0.82, 7.79], [4.762, 3.043, 9.625], [3.401, 6.004, 3.93], [1.778, 2.375, 2.6], [8.845, 3.739, 7.926], [6.719, 8.761, 2.558], [10.573, 4.424, 3.12], [1.866, 11.108, 3.93], [0.169, 7.581, 7.776], [4.919, 1.573, 7.047], [4.131, 5.589, 10.618], [7.711, 3.924, 1.851], [7.554, 9.685, 7.88], [3.171, 7.587, 8.627], [5.754, 6.016, 1.96], [6.279, 1.572, 0.644], [9.224, 10.074, 1.346], [0.05, 8.919, 5.054]]}}, "run_times": ["melt and quench on the learned potential PET-MAD-S 1.6 (with VASP's single points, to correct its pressure), 6 runs (99 to 100 atoms): 2,520 to 10,606 s each on 4 vCPUs (AMD EPYC, Intel Xeon).", "r²SCAN+rVV10 relaxation in VASP, 6 runs (99 to 100 atoms): 220 to 694 s each on 16 vCPUs (AMD EPYC, Intel Xeon).", "r²SCAN response to a field in VASP, 4 runs (99 to 100 atoms): 697 to 1,661 s each on 16 vCPUs (AMD EPYC, Intel Xeon).", "r²SCAN response to a field in VASP (again, by damped steps, as the Born charges had missed their sum rule), 4 runs (99 to 100 atoms): 1,092 to 3,605 s each on 16 vCPUs (AMD EPYC, Intel Xeon).", "r²SCAN+rVV10 force constants in VASP, 4 runs (99 to 100 atoms): 594 to 1,186 s each on 16 vCPUs (AMD EPYC).", "r²SCAN+rVV10 elastic constants in VASP, 6 runs (99 to 100 atoms): 789 to 1,532 s each on 16 vCPUs (AMD EPYC).", "HSE06 levels in VASP, 4 runs (99 to 100 atoms): 146 to 170 s each on 16 vCPUs (AMD EPYC).", "r²SCAN optical spectrum in VASP, 4 runs (99 to 100 atoms): 535 to 768 s each on 16 vCPUs (AMD EPYC, Intel Xeon)."]}